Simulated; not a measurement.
{"formula": "KPdCr2O8", "space_group": "P-3", "property": "effective masses", "method": {"name": "r²SCAN without spin–orbit coupling or phonons, as the bare bands' conductivity masses, averaged over each edge's carriers at 300 K", "program": "The DFT code and BoltzTraP2 26.3.1"}, "notes": ["A carrier's mass is the harmonic mean over directions.", "The distance to the next band is the least at one k-point, among the states within 0.1 eV of the edge.", "The masses are averaged over magnetic domains.", "The moments are held in their order, which a real crystal may have lost at 300 K. Another order, even of nearly the same energy, can halve or double a heavy mass.", "Values are capped at 50 mₑ. A heavier mass is only rough, and the interpolation's noise can make it far too light.", "The remaining notes are on the crystal's structure and ground state.", "r²SCAN can choose the wrong magnetic order, or give one to a crystal that really has none."], "caution": "Some of these results are doubtful; see the notes after them.", "values": {"electron_mass_mₑ": 5.5, "electron_masses_by_direction_mₑ": {"in the ab plane": 3.7, "along c": "over 50"}, "electron_density_of_states_mass_mₑ": 8.1, "effective_density_of_conduction_states_at_300_K_per_cm3": 5.8e+20, "distance_to_the_next_conduction_band_of_its_spin_eV": 0.02, "hole_mass_mₑ": 3.1, "hole_masses_by_direction_mₑ": {"in the ab plane": 2.1, "along c": "over 50"}, "hole_density_of_states_mass_mₑ": 6.8, "effective_density_of_valence_states_at_300_K_per_cm3": 4.5e+20, "distance_to_the_next_valence_band_of_its_spin_eV": 0.9}, "structure": {"cell": {"a": 5.077, "c": 7.657}, "sites": [["K", "1a", 0, 0, 0], ["Pd", "1b", 0, 0, 0.5], ["Cr", "2d", "1/3", "2/3", 0.2715], ["O", "2d", "1/3", "2/3", 0.0626], ["O", "6g", 0.0418, 0.3374, 0.3377]], "relaxed_in": "r²SCAN", "starting_structure": "a calculated one from the Alexandria database"}, "ground_state": {"method": "r²SCAN", "program": "dft", "energy_above_hull_meV_per_atom": 25, "magnetic_order": "antiferromagnetic"}, "notes_on_the_results": {"notes": ["Electrons: 3.71 mₑ in the ab plane and 88 along c, with a harmonic mean of 5.45. Their density-of-states mass, with all bands and valleys, is 8.12 mₑ. At the edge's own wavevector, the next band of its spin lies 0.21 eV higher. Among the states within 0.1 eV of the edge, that vertical distance falls to about 0.02 eV.", "Holes: 2.13 mₑ in the ab plane and 51 along c, with a harmonic mean of 3.13. Their density-of-states mass, with all bands and valleys, is 6.81 mₑ. At the edge's own wavevector, the next band of its spin lies 1.09 eV lower. Among the states within 0.1 eV of the edge, that vertical distance falls to about 0.90 eV.", "The gap of these bands, 0.52 eV, is well under HSE06's, 1.63, but HSE06 can overstate the gaps of such compounds, so either may be the nearer.", "The real crystal may be a metal, without these band edges.", "The magnetic cell is twice as large as the crystal's primitive cell. That folds the bands, so the next band can be the same one, brought from another wavevector.", "The remaining notes are on the crystal's structure and ground state.", "In its magnetic order, a distortion strains the crystal by up to 1.8% and shifts atoms by up to 0.08 Å, which is averaged out in the structure that is given.", "Without a U, the gap in r²SCAN of a compound with moments on an open d shell can be several times too narrow."], "on_the_method": {"known_error": "We have no test on magnets or on bands as narrow as its electrons' and holes', whose masses depend strongly on the functional, and whose real carriers often hop as small polarons."}}, "run_times": {"this_property": ["r²SCAN single point with band energies, 6 runs (24 atoms, 384 k-points, spin-polarised): from 71 s (bands at 1 k-point) to 5.0 min (bands at 304 k-points) on 16 vCPUs (Intel Xeon), summing to 17 min.", "BoltzTraP2, band interpolation and Boltzmann transport (24 atoms, 8 bands, 618 irreducible k-points): 8 s on 4 vCPUs (AMD EPYC).", "Together these used 4.5 vCPU-hours."]}}